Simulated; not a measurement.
{"formula": "SrGe2", "space_group": "Pnma", "property": "surface energy and band edges", "of": {"face": "(1 0 0)", "termination": "Sr, with Ge at 0.69 Å beneath it as cut"}, "method": {"name": "r²SCAN on a slab, with HSE06 for the band edges that are marked so", "program": "dft", "known_error": "In our tests on ten faces, ionisation energies were on average 0.4 eV off in HSE06 and 0.8 in r²SCAN, and up to 1.1 and 1.7 too low (MgO), and seven faces' affinities 0.3 and 0.4 eV off on average, and up to 0.9 and 1.2; the surface energy is untested."}, "notes": ["The cut isn't flat, but goes round some atoms.", "The cut breaks 24.3 Sr–Ge (3.29 to 3.63 Å) bonds per nm², for the two new faces together.", "The slab is bare and stoichiometric. A learned potential (PET-OMat) chose its cut and starting positions, from which r²SCAN relaxed it, with its middle held. A reconstruction may have been missed.", "The remaining notes are on the crystal's structure and ground state.", "A real form can lie above another if it is made at high pressure or temperature. DFT can also misrank two forms, as r²SCAN puts rutile above anatase, and hcp Co above bcc."], "structure": {"cell": {"a": 8.783, "b": 6.586, "c": 11.247}, "sites": [["Sr", "4c", 0.0139, 0.25, 0.1964], ["Sr", "4c", 0.3489, 0.25, 0.9063], ["Ge", "4c", 0.199, 0.25, 0.4538], ["Ge", "4c", 0.436, 0.25, 0.5892], ["Ge", "8d", 0.1966, 0.0573, 0.6485]], "relaxed_in": "r²SCAN", "starting_structure": "a calculated one from the Materials Project", "slab": {"atoms": 72, "thickness_A": 26.3, "surface_cell": {"a": 6.59, "b": 11.25, "gamma": 90.0}}}, "values": {"surface_energy_J_per_m2": 0.57, "ionisation_energy_eV": 2.88, "electron_affinity_eV": 2.24, "ionisation_energy_hse06_eV": 2.98, "electron_affinity_hse06_eV": 2.18, "gap_at_face_eV": 0.63, "tensile_surface_stress_averaged_over_directions_N_per_m": 0.6, "outer_atoms_move_out_from_slab_middle_A": {"Sr": -0.25}}, "ground_state": {"method": "r²SCAN", "program": "dft", "energy_above_hull_meV_per_atom": 16, "magnetic_order": "none"}, "notes_on_the_results": {"notes": ["Another cut of this face gives 0.54 J/m².", "The remaining notes are on the crystal's structure and ground state.", "The crystal lies 16 meV per atom above another structure of this formula, a measured one (COD 7221212) in space group P-3m1.", "At its size, the gap in r²SCAN is typically 20 to 40% too narrow, by our tests, and can be under half the real one."]}, "run_times": {"this_property": ["The learned potential PET-OMat, first guess at the structure, which DFT may not use (24 atoms): 9 s on 4 vCPUs (Intel Xeon).", "The learned potential PET-OMat, screening and relaxations of candidate slabs, 4 runs (at most 128 atoms): from 54 s (1 face) to 4.7 min (13 faces) on 16 vCPUs, summing to 8.2 min.", "r²SCAN relaxation in a fixed cell (24 atoms, 12 k-points, cell with vacuum, 5 steps): 83 s on 4 vCPUs (Intel Xeon 6975P-C).", "r²SCAN relaxation in a fixed cell, 9 runs (cell with vacuum): from 45 s (48 atoms, 8 k-points, 5 steps) to 2.4 min (72 atoms, 8 k-points, 5 steps) on 16 vCPUs (Intel Xeon), summing to 12 min.", "r²SCAN single point, 5 runs (24 atoms): from 37 s (6 k-points, cell with vacuum) to 91 s (60 k-points) on 4 vCPUs (Intel Xeon), summing to 5.0 min.", "r²SCAN single point, 13 runs (cell with vacuum): from 21 s (48 atoms, 6 k-points) to 1.8 min (72 atoms, 10 k-points) on 16 vCPUs, summing to 12 min.", "r²SCAN single point with band energies, 5 runs (cell with vacuum): from 2.1 min (48 atoms, 20 k-points, bands at 16 k-points) to 4.1 min (72 atoms, 10 k-points, bands at 14 k-points) on 16 vCPUs (Intel Xeon), summing to 15 min.", "r²SCAN single point with band energies, 2 runs (24 atoms, bands at 1 k-point): 33 s (24 k-points) and 40 s (32 k-points) on 4 vCPUs (Intel Xeon).", "HSE06 single point with band energies (24 atoms, 24 k-points, bands at 2 k-points): 53 s on 32 vCPUs (Intel Xeon).", "HSE06 single point, 5 runs (6 k-points, cell with vacuum): from 68 s (24 atoms) to 8.9 min (48 atoms) on 16 vCPUs (Intel Xeon), summing to 24 min.", "Together these used 20 vCPU-hours.", "These runs were for 5 cuts of its faces together."]}}